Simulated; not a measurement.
{"series": "A free film of non-polar orthorhombic (Pbcn) HfO2 with (101) faces, at its crystal's own lattice, bare", "what_changes": "the thickness", "about": "These values are gathered from the members' own records, and the series may have further members that aren't given here. A pair of members is compared in the methods that have both. The methods disagree on it if two put it in opposite orders, each by more than any stated margin, and it's otherwise too close to tell if one is within that margin. Signs are counted likewise. A percentage is null where the mean size is within the margin. Agreement between methods doesn't show that they're right.", "quantities": [{"quantity": "the mean surface energy of its two faces, in J/m²", "methods_and_checks": ["Single points, in VASP unless another code is named, on r²SCAN+rVV10 structures that the learned potential PET-MAD searched, at 0 K with static nuclei. One-shot HSE06 is HSE06's energy and levels on r²SCAN+rVV10's orbitals, without self-consistency. r²SCAN+rVV10's bare surface energies, as means over Wulff shapes, against 17 measured on oxides, nearly all by calorimetry on powders: 28% off on average (our mark is 25%), and 7 are too large in size; the changes between them are 79% off (mark 50%), and 37 of 49 go the right way. This missed our marks. The measurements disagree too: monoclinic ZrO2 has 3.45 J/m² by its heat of solution (Radha et al., 2009), and 1.93 by that of adsorbing water (Drazin and Castro, 2015). r²SCAN+rVV10's shifts of the outer atoms, against 18 from diffraction on TiO2, Al2O3, MgO and ZnO: 64% off on average (our mark is 40%), and 12 are too large in size; 16 of 18 have the right sign. This missed our marks. A search with twice the effort, from another seed, found a lower form, by over 0.02 J/m², in 0 of 40 bare films that keep their phase. The largest gain was 0.00 J/m², or 0% of their mean surface energy. The records give the forms so found, but a film with no such start may have missed as much."], "members": [{"member": "3 layers", "note": "It has left its phase, as it was cut."}, {"member": "5 layers", "r²SCAN+rVV10": 2.004, "r²SCAN": 1.791, "PBEsol": 1.649, "LDA": 1.862, "one-shot HSE06": 1.678, "HSE06": 1.673}, {"member": "7 layers", "r²SCAN+rVV10": 1.965, "r²SCAN": 1.755, "PBEsol": 1.606, "LDA": 1.813, "one-shot HSE06": 1.65, "HSE06": 1.646}, {"member": "8 layers", "note": "A film that we count as having left this phase is 0.13 J/m² lower in r²SCAN+rVV10. Any faces with which it leaves its phase are passed over, so its faces needn't be those that it has at other thicknesses.", "r²SCAN+rVV10": 1.932, "r²SCAN": 1.728, "PBEsol": 1.569, "LDA": 1.771, "one-shot HSE06": 1.64, "HSE06": 1.636}, {"member": "12 layers", "r²SCAN+rVV10": 1.944, "r²SCAN": 1.736, "PBEsol": 1.581, "LDA": 1.785, "one-shot HSE06": 1.642}], "agreement": {"margin": 0.02, "all methods": {"on_each_member's_sign": {"agree": 4, "disagree": 0}, "on_each_pair's_order": {"agree": 3, "disagree": 0, "too_close_to_tell": 3}}, "r²SCAN against r²SCAN+rVV10": {"on_each_member's_sign": {"agree": 4, "disagree": 0}, "on_each_pair's_order": {"agree": 4, "disagree": 0, "too_close_to_tell": 2}, "mean_difference": -0.209, "mean_absolute_difference_as_percent_of_the_mean_size": 10.6, "mean_absolute_difference_in_changes_between_members_as_percent_of_their_mean_size": 12.2}, "PBEsol against r²SCAN+rVV10": {"on_each_member's_sign": {"agree": 4, "disagree": 0}, "on_each_pair's_order": {"agree": 5, "disagree": 0, "too_close_to_tell": 1}, "mean_difference": -0.36, "mean_absolute_difference_as_percent_of_the_mean_size": 18.4, "mean_absolute_difference_in_changes_between_members_as_percent_of_their_mean_size": 11.8}, "LDA against r²SCAN+rVV10": {"on_each_member's_sign": {"agree": 4, "disagree": 0}, "on_each_pair's_order": {"agree": 5, "disagree": 0, "too_close_to_tell": 1}, "mean_difference": -0.154, "mean_absolute_difference_as_percent_of_the_mean_size": 7.8, "mean_absolute_difference_in_changes_between_members_as_percent_of_their_mean_size": 27.0}, "one-shot HSE06 against r²SCAN+rVV10": {"on_each_member's_sign": {"agree": 4, "disagree": 0}, "on_each_pair's_order": {"agree": 3, "disagree": 0, "too_close_to_tell": 3}, "mean_difference": -0.309, "mean_absolute_difference_as_percent_of_the_mean_size": 15.7, "mean_absolute_difference_in_changes_between_members_as_percent_of_their_mean_size": 48.5}, "HSE06 against r²SCAN+rVV10": {"on_each_member's_sign": {"agree": 3, "disagree": 0}, "on_each_pair's_order": {"agree": 2, "disagree": 0, "too_close_to_tell": 1}, "mean_difference": -0.315, "mean_absolute_difference_as_percent_of_the_mean_size": 16.0, "mean_absolute_difference_in_changes_between_members_as_percent_of_their_mean_size": 48.6}}}, {"quantity": "the film's energy over the compound's usual crystal, in meV per cation", "methods_and_checks": ["Single points, in VASP unless another code is named, on r²SCAN+rVV10 structures that the learned potential PET-MAD searched, at 0 K with static nuclei. One-shot HSE06 is HSE06's energy and levels on r²SCAN+rVV10's orbitals, without self-consistency. r²SCAN+rVV10's bare surface energies, as means over Wulff shapes, against 17 measured on oxides, nearly all by calorimetry on powders: 28% off on average (our mark is 25%), and 7 are too large in size; the changes between them are 79% off (mark 50%), and 37 of 49 go the right way. This missed our marks. The measurements disagree too: monoclinic ZrO2 has 3.45 J/m² by its heat of solution (Radha et al., 2009), and 1.93 by that of adsorbing water (Drazin and Castro, 2015). r²SCAN+rVV10's shifts of the outer atoms, against 18 from diffraction on TiO2, Al2O3, MgO and ZnO: 64% off on average (our mark is 40%), and 12 are too large in size; 16 of 18 have the right sign. This missed our marks. A search with twice the effort, from another seed, found a lower form, by over 0.02 J/m², in 0 of 40 bare films that keep their phase. The largest gain was 0.00 J/m², or 0% of their mean surface energy. The records give the forms so found, but a film with no such start may have missed as much."], "members": [{"member": "3 layers", "note": "It has left its phase, as it was cut.", "r²SCAN+rVV10": 1475.6, "r²SCAN": 1271.0, "PBEsol": 1205.4, "LDA": 1444.0, "one-shot HSE06": 1135.6, "HSE06": 1132.4}, {"member": "5 layers", "r²SCAN+rVV10": 1140.9, "r²SCAN": 1005.1, "PBEsol": 973.0, "LDA": 1133.3, "one-shot HSE06": 919.9, "HSE06": 917.6}, {"member": "7 layers", "r²SCAN+rVV10": 835.2, "r²SCAN": 731.2, "PBEsol": 717.5, "LDA": 844.3, "one-shot HSE06": 665.9, "HSE06": 664.5}, {"member": "8 layers", "note": "A film that we count as having left this phase is 0.13 J/m² lower in r²SCAN+rVV10. Any faces with which it leaves its phase are passed over, so its faces needn't be those that it has at other thicknesses.", "r²SCAN+rVV10": 735.5, "r²SCAN": 642.7, "PBEsol": 632.7, "LDA": 748.7, "one-shot HSE06": 587.4, "HSE06": 586.4}, {"member": "12 layers", "r²SCAN+rVV10": 532.9, "r²SCAN": 461.2, "PBEsol": 468.7, "LDA": 563.7, "one-shot HSE06": 413.8}], "agreement": {"margin": 3.0, "all methods": {"on_each_member's_sign": {"agree": 5, "disagree": 0}, "on_each_pair's_order": {"agree": 10, "disagree": 0}}, "r²SCAN against r²SCAN+rVV10": {"on_each_member's_sign": {"agree": 5, "disagree": 0}, "on_each_pair's_order": {"agree": 10, "disagree": 0}, "mean_difference": -122.0, "mean_absolute_difference_as_percent_of_the_mean_size": 12.9, "mean_absolute_difference_in_changes_between_members_as_percent_of_their_mean_size": 13.5}, "PBEsol against r²SCAN+rVV10": {"on_each_member's_sign": {"agree": 5, "disagree": 0}, "on_each_pair's_order": {"agree": 10, "disagree": 0}, "mean_difference": -145.0, "mean_absolute_difference_as_percent_of_the_mean_size": 15.3, "mean_absolute_difference_in_changes_between_members_as_percent_of_their_mean_size": 20.8}, "LDA against r²SCAN+rVV10": {"on_each_member's_sign": {"agree": 5, "disagree": 0}, "on_each_pair's_order": {"agree": 10, "disagree": 0}, "mean_difference": 2.78, "mean_absolute_difference_as_percent_of_the_mean_size": 2.0, "mean_absolute_difference_in_changes_between_members_as_percent_of_their_mean_size": 6.4}, "one-shot HSE06 against r²SCAN+rVV10": {"on_each_member's_sign": {"agree": 5, "disagree": 0}, "on_each_pair's_order": {"agree": 10, "disagree": 0}, "mean_difference": -200.0, "mean_absolute_difference_as_percent_of_the_mean_size": 21.1, "mean_absolute_difference_in_changes_between_members_as_percent_of_their_mean_size": 22.5}, "HSE06 against r²SCAN+rVV10": {"on_each_member's_sign": {"agree": 4, "disagree": 0}, "on_each_pair's_order": {"agree": 6, "disagree": 0}, "mean_difference": -222.0, "mean_absolute_difference_as_percent_of_the_mean_size": 21.2, "mean_absolute_difference_in_changes_between_members_as_percent_of_their_mean_size": 25.1}}}, {"quantity": "the film's gap, in eV", "methods_and_checks": ["Single points, in VASP unless another code is named, on r²SCAN+rVV10 structures that the learned potential PET-MAD searched, at 0 K with static nuclei. One-shot HSE06 is HSE06's energy and levels on r²SCAN+rVV10's orbitals, without self-consistency. The crystals' ionisation energies in HSE06, one-shot or self-consistent, against 9 from photoemission on oxides and GaN: 7% off on average (our mark is 10%), and 3 are too large in size; the changes between them are 71% off (mark 50%), and 24 of 27 go the right way. This missed our marks. A search with twice the effort, from another seed, found a lower form, by over 0.02 J/m², in 0 of 40 bare films that keep their phase. The largest gain was 0.00 J/m², or 0% of their mean surface energy. The records give the forms so found, but a film with no such start may have missed as much. One-shot gaps are wider than self-consistent ones by 10% in TiO2, 32% in CeO2, and within 5% of them in our other compounds that had both."], "members": [{"member": "3 layers", "note": "It has left its phase, as it was cut.", "r²SCAN+rVV10": 4.59, "one-shot HSE06": 5.67, "HSE06": 5.54}, {"member": "5 layers", "r²SCAN+rVV10": 4.22, "one-shot HSE06": 5.29, "HSE06": 5.14}, {"member": "7 layers", "r²SCAN+rVV10": 4.34, "one-shot HSE06": 5.42, "HSE06": 5.26}, {"member": "8 layers", "note": "A film that we count as having left this phase is 0.13 J/m² lower in r²SCAN+rVV10. Any faces with which it leaves its phase are passed over, so its faces needn't be those that it has at other thicknesses.", "r²SCAN+rVV10": 4.46, "one-shot HSE06": 5.57, "HSE06": 5.41}, {"member": "12 layers", "r²SCAN+rVV10": 4.42, "one-shot HSE06": 5.54}], "agreement": {"margin": 0.05, "all methods": {"on_each_member's_sign": {"agree": 5, "disagree": 0}, "on_each_pair's_order": {"agree": 9, "disagree": 0, "too_close_to_tell": 1}}, "one-shot HSE06 against r²SCAN+rVV10": {"on_each_member's_sign": {"agree": 5, "disagree": 0}, "on_each_pair's_order": {"agree": 9, "disagree": 0, "too_close_to_tell": 1}, "mean_difference": 1.09, "mean_absolute_difference_as_percent_of_the_mean_size": 24.8, "mean_absolute_difference_in_changes_between_members_as_percent_of_their_mean_size": 15.1}, "HSE06 against r²SCAN+rVV10": {"on_each_member's_sign": {"agree": 4, "disagree": 0}, "on_each_pair's_order": {"agree": 6, "disagree": 0}, "mean_difference": 0.935, "mean_absolute_difference_as_percent_of_the_mean_size": 21.2, "mean_absolute_difference_in_changes_between_members_as_percent_of_their_mean_size": 9.8}}}, {"quantity": "the crystal's ionisation energy through the film's faces, as their mean, in eV", "methods_and_checks": ["Single points, in VASP unless another code is named, on r²SCAN+rVV10 structures that the learned potential PET-MAD searched, at 0 K with static nuclei. One-shot HSE06 is HSE06's energy and levels on r²SCAN+rVV10's orbitals, without self-consistency. The crystals' ionisation energies in HSE06, one-shot or self-consistent, against 9 from photoemission on oxides and GaN: 7% off on average (our mark is 10%), and 3 are too large in size; the changes between them are 71% off (mark 50%), and 24 of 27 go the right way. This missed our marks. A search with twice the effort, from another seed, found a lower form, by over 0.02 J/m², in 0 of 40 bare films that keep their phase. The largest gain was 0.00 J/m², or 0% of their mean surface energy. The records give the forms so found, but a film with no such start may have missed as much. One-shot gaps are wider than self-consistent ones by 10% in TiO2, 32% in CeO2, and within 5% of them in our other compounds that had both."], "members": [{"member": "3 layers", "note": "It has left its phase, as it was cut."}, {"member": "5 layers", "r²SCAN+rVV10": 6.74, "one-shot HSE06": 7.48, "HSE06": 7.42}, {"member": "7 layers", "r²SCAN+rVV10": 6.98, "one-shot HSE06": 7.72, "HSE06": 7.67}, {"member": "8 layers", "note": "A film that we count as having left this phase is 0.13 J/m² lower in r²SCAN+rVV10. Any faces with which it leaves its phase are passed over, so its faces needn't be those that it has at other thicknesses.", "r²SCAN+rVV10": 7.21, "one-shot HSE06": 7.95, "HSE06": 7.91}, {"member": "12 layers", "r²SCAN+rVV10": 7.27, "one-shot HSE06": 8.0}], "agreement": {"margin": 0.05, "all methods": {"on_each_member's_sign": {"agree": 4, "disagree": 0}, "on_each_pair's_order": {"agree": 5, "disagree": 0, "too_close_to_tell": 1}}, "one-shot HSE06 against r²SCAN+rVV10": {"on_each_member's_sign": {"agree": 4, "disagree": 0}, "on_each_pair's_order": {"agree": 5, "disagree": 0, "too_close_to_tell": 1}, "mean_difference": 0.738, "mean_absolute_difference_as_percent_of_the_mean_size": 10.5, "mean_absolute_difference_in_changes_between_members_as_percent_of_their_mean_size": 1.6}, "HSE06 against r²SCAN+rVV10": {"on_each_member's_sign": {"agree": 3, "disagree": 0}, "on_each_pair's_order": {"agree": 3, "disagree": 0}, "mean_difference": 0.69, "mean_absolute_difference_as_percent_of_the_mean_size": 9.9, "mean_absolute_difference_in_changes_between_members_as_percent_of_their_mean_size": 4.3}}}, {"quantity": "the mean surface stress, in N/m", "methods_and_checks": ["Single points, in VASP unless another code is named, on r²SCAN+rVV10 structures that the learned potential PET-MAD searched, at 0 K with static nuclei. One-shot HSE06 is HSE06's energy and levels on r²SCAN+rVV10's orbitals, without self-consistency. It hasn't been checked against measurements. A search with twice the effort, from another seed, found a lower form, by over 0.02 J/m², in 0 of 40 bare films that keep their phase. The largest gain was 0.00 J/m², or 0% of their mean surface energy. The records give the forms so found, but a film with no such start may have missed as much."], "members": [{"member": "3 layers", "note": "It has left its phase, as it was cut."}, {"member": "5 layers", "r²SCAN+rVV10": 3.63}, {"member": "7 layers", "r²SCAN+rVV10": 3.82}, {"member": "8 layers", "note": "A film that we count as having left this phase is 0.13 J/m² lower in r²SCAN+rVV10. Any faces with which it leaves its phase are passed over, so its faces needn't be those that it has at other thicknesses.", "r²SCAN+rVV10": 4.57}, {"member": "12 layers", "r²SCAN+rVV10": 4.46}]}]}